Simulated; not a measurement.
{"about": "The threshold displacement energy is the least kinetic energy that one atom of a crystal has to be given for a defect to be left behind. It decides which ions and electrons damage the crystal in plasma etching, ion implantation and electron microscopy, and it depends strongly on the direction of the kick. This record gathers one atom's thresholds in all the directions that were calculated, each of which has a record of its own. Simulators of implantation and radiation damage take the mean over directions. The damage may be among any of the crystal's elements, and not only the struck one.", "case": "O, bonded to 2 Si, in Si2N2O (sinoite structure)", "method": "Born–Oppenheimer molecular dynamics in r²SCAN, in VASP (plane waves to 400 eV, the PAW files Si_GW, N_GW_new, O_GW_new, the Γ point alone, no spin, and Gaussian smearing of 0.1 eV), in a cell of 200 atoms at the lattice constants of r²SCAN. One atom of the relaxed crystal is given the kick, and our own velocity Verlet integrator moves the atoms on VASP's forces. Friction on the half of the atoms that lie farthest from the kick stands in for the rest of the crystal. A trajectory ends once every atom is back on a site of its own element, though not necessarily its first one, or once the damage has stopped changing. What is left is then relaxed, and counts as damage if an atom is still out of place and the cell lies over 0.5 eV above the perfect one. The kick is raised in strides of 20%, or more while no atom gets far, and the first stride that leaves damage is halved. Where an atom first went over 1.8 bonds and came back, at under two thirds of the threshold, the kicks 9.5% on either side are tried too.", "limits": "The nuclei are classical and start at rest, with no thermal or zero-point motion, which would blur the threshold. The electrons stay in their lowest state without spin, so excited states and doping play no part. The cell as a whole is neutral, though a vacancy and an interstitial in it can take opposite charges. Damage counts as lasting if it's still there at the end, however small the barrier to its healing, so much of it may not survive at room temperature. A stronger kick doesn't always leave more damage, and a narrow window of damage can be missed between the kicks that were tried, or below them.", "tests_of_the_method": "The cell's size, the friction and the rules for ending a trajectory were tested without DFT, on 180 thresholds in eight classical models of Si, diamond, SiC, GaN, CdTe, quartz and MgO, against longer runs in cells of about 4,000 atoms with no friction, and with the damage relaxed in both. Of the thresholds for any damage, 60% were the same and 86% within 20%, but 8% differed by over a factor of 1.5, and those for a vacancy and an interstitial did about as well. In the same models a search in steps of 9.5% found a lower window of damage in a tenth of the cases, a median 30% lower. The PAW files' errors at short range are from two free atoms' energy in r²SCAN, in VASP at 400 eV, less that with all electrons, in PySCF. Of 24 relaxed vacancy–interstitial pairs that were drawn at random (in Al2O3, AlN, GaAs, Ge, MgO, Si3N4, SiC, SiGe, SiO2), and run for 0.5 ps at about 250 K, 24 lasted. ", "lab_check": "In oxides this method missed its check against measurements. It sets r²SCAN's least threshold for a vacancy and an interstitial, over 10 to 16 directions, against one study's least threshold for each atom, as measured by irradiation with electrons: Al in Al2O3, 16.4 against 18 eV (−9%, Radiation Effects 74, 181 (1983)); O in Al2O3, 21.6 against 76 eV (−72%, Radiation Effects 74, 181 (1983)); O in MgO, 19.7 against 49 eV (−60%, J. Chem. Phys. 90, 807 (1989)). Other measurements for O in Al2O3 run from 40 to 90 eV. The median error is 60%, against a pass mark of 25%. Of the 3 pairs whose measured values differ by a factor of 1.5 or more, 3 are in the right order, against a mark of 80%, and the error in their log ratios is 81% of those ratios' size, against a mark of 50%. That is 3 of the 6 atoms that were planned, and the rest were left out for their cost and their little use in chips. Our damage may be among any element and has to last only a picosecond or less, whereas a measurement is put down to one element, and sees only defects that last far longer. The cause of the miss isn't known. These lowest pairs were each run for 0.5 ps at about 280 K and at 890 K. That of O in Al2O3 healed in one of its two runs, but the next lowest, at 23.7 eV, lasted, as did the other two.", "crystal_in_r²SCAN": {"name": "Si2N2O (sinoite structure)", "axes_in_which_directions_are_indexed_Å": {"a": [8.882, 0.0, 0.0], "b": [0.0, 5.493, 0.0], "c": [0.0, 0.0, 4.853]}, "volume_per_atom_Å³": 11.84, "masses_Da": {"Si": 28.08, "N": 14.01, "O": 16.0}, "shortest_distance_between_the_supercell's_images_Å": 14.3, "the_struck_atom's_bonds_Å": {"Si": [1.63, 1.63]}, "the_struck_atom's_Bader_charge": -1.63, "mean_Bader_charges": {"Si": 3.12, "N": -2.3, "O": -1.63}}, "threshold_in_r²SCAN_for_any_lasting_damage": {"least_found": {"eV": 10.4, "direction": "random direction 3, along [−0.25 0.08 −1], 75° from pointing at a bonded neighbour"}, "mean_over_random_directions": {"eV": 14.9, "standard_error_eV": 2.0, "standard_error_as_percent": 13, "directions": 6}}, "threshold_in_r²SCAN_for_a_vacancy_and_an_interstitial": {"least_found": {"eV": 10.4, "direction": "random direction 3, along [−0.25 0.08 −1], 75° from pointing at a bonded neighbour"}, "mean_over_random_directions": {"eV": 14.9, "standard_error_eV": 2.0, "standard_error_as_percent": 13, "directions": 6}}, "by_direction_in_r²SCAN": [{"direction": "about 3° off [1 0 0], 18° from pointing at a bonded neighbour", "unit_vector": [0.999, -0.052, 0.001], "for_any_lasting_damage_eV": 34.2, "for_a_vacancy_and_an_interstitial_eV": 34.2}, {"direction": "about 3° off [0 1 0], 74° from pointing at a bonded neighbour", "unit_vector": [-0.052, 0.999, -0.006], "for_any_lasting_damage_eV": 18.0, "for_a_vacancy_and_an_interstitial_eV": 18.0}, {"direction": "about 3° off [0 0 1], 79° from pointing at a bonded neighbour", "unit_vector": [0.022, 0.048, 0.999], "for_any_lasting_damage_eV": 16.4, "for_a_vacancy_and_an_interstitial_eV": 16.4, "doubts": ["Some of these results are doubtful; see the notes after them."], "notes_on_the_results": {"doubts": ["At 17.2 eV the total energy drifted by +0.8 eV, or 5% of the kick."]}}, {"direction": "about 3° off [0 −1 0], 100° from pointing at a bonded neighbour", "unit_vector": [-0.049, -0.999, 0.019], "for_any_lasting_damage_eV": 12.5, "for_a_vacancy_and_an_interstitial_eV": 12.5}, {"direction": "about 3° off the line of one of its bonds, towards that neighbour, 3° from pointing at a bonded neighbour", "unit_vector": [-0.967, 0.227, 0.112], "for_any_lasting_damage_eV": 49.1, "for_a_vacancy_and_an_interstitial_eV": 49.1, "doubts": ["Some of these results are doubtful; see the notes after them."], "notes_on_the_results": {"doubts": ["At 46.9 eV a O–Si distance fell to 0.97 Å, where these PAW files put two free atoms' energy 2.6 eV (6% of the kick) under that with all electrons.", "At 51.4 eV a O–Si distance fell to 0.95 Å, where these PAW files put two free atoms' energy 3.2 eV (6% of the kick) under that with all electrons."]}}, {"direction": "about 3° off the line of one of its bonds, away from that neighbour, 29° from pointing at a bonded neighbour", "unit_vector": [0.974, -0.169, -0.152], "for_any_lasting_damage_eV": 19.7, "for_a_vacancy_and_an_interstitial_eV": 19.7}, {"direction": "random direction 1, along [−0.39 1 −0.21], 48° from pointing at a bonded neighbour", "unit_vector": [-0.53, 0.833, -0.158], "for_any_lasting_damage_eV": 21.6, "for_a_vacancy_and_an_interstitial_eV": 21.6}, {"direction": "random direction 2, along [−0.18 0.26 1], 61° from pointing at a bonded neighbour", "unit_vector": [-0.294, 0.265, 0.918], "for_any_lasting_damage_eV": 19.7, "for_a_vacancy_and_an_interstitial_eV": 19.7, "note": "In this direction the damage was watched three times as long as in others, since that of one kick had healed, or seemed to change, after the usual time."}, {"direction": "random direction 3, along [−0.25 0.08 −1], 75° from pointing at a bonded neighbour", "unit_vector": [-0.413, 0.081, -0.907], "for_any_lasting_damage_eV": 10.4, "for_a_vacancy_and_an_interstitial_eV": 10.4}, {"direction": "random direction 4, along [0.34 −0.12 −1], 70° from pointing at a bonded neighbour", "unit_vector": [0.528, -0.11, -0.842], "for_any_lasting_damage_eV": 10.4, "for_a_vacancy_and_an_interstitial_eV": 10.4}, {"direction": "random direction 5, along [−0.15 1 0.99], 64° from pointing at a bonded neighbour", "unit_vector": [-0.176, 0.74, 0.65], "for_any_lasting_damage_eV": 15.0, "for_a_vacancy_and_an_interstitial_eV": 15.0}, {"direction": "random direction 6, along [0.31 −1 −0.4], 80° from pointing at a bonded neighbour", "unit_vector": [0.425, -0.854, -0.3], "for_any_lasting_damage_eV": 12.5, "for_a_vacancy_and_an_interstitial_eV": 12.5}], "structures": {"about": "Lengths are in Å, positions are Cartesian, and atoms are counted from 0.", "primitive_cell": {"symbols": ["Si", "Si", "Si", "Si", "N", "N", "N", "N", "O", "O"], "cell": [[4.4412, -2.7465, 0.0], [4.4412, 2.7465, 0.0], [0.0, 0.0, 4.8528]], "positions": [[1.5688, -0.8306, 0.0012], [7.3137, 0.8306, 2.4276], [7.3137, -0.8306, 0.0012], [1.5688, 0.8306, 2.4276], [1.9322, -0.6825, 1.6759], [6.9502, 0.6825, 4.1023], [6.9502, -0.6825, 1.6759], [1.9322, 0.6825, 4.1023], [4.4412, 1.5741, 4.5989], [4.4412, -1.5741, 2.1725]]}, "struck_atom_of_the_primitive_cell": 8, "supercell_in_primitive_vectors": [[2, 0, 2], [-2, -1, 1], [2, -2, -2]], "struck_atom_of_the_supercell": {"number": 8, "starts_at": [-4.442, 1.572, 9.448]}}, "run_times": ["a leg of a r²SCAN trajectory in VASP, 167 runs (200 atoms): 352 to 7,221 s each on 32 vCPUs (AMD EPYC, Intel Xeon).", "r²SCAN relaxation after a trajectory, in VASP, 19 runs (200 atoms): 486 to 1,720 s each on 32 vCPUs (AMD EPYC, Intel Xeon)."]}